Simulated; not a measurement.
{"formula": "CaCuO2", "space_group": "Cmmm", "property": "magnetic ordering temperature, exchange couplings and magnons", "method": {"name": "r²SCAN linear response, with a classical Monte Carlo", "program": "The DFT code and UppASD 6.0.2"}, "notes": ["The spins are turned slightly, with all the electrons free to relax, and the energy is mapped on E = −Σ J e·e over pairs of unit vectors, so a positive J favours parallel spins.", "The magnons are from linear spin-wave theory without anisotropy.", "The Curie–Weiss temperature is much rougher than an ordering temperature, and can have the wrong sign where couplings compete.", "A coupling's neighbours are the number of such pairs that an atom of its first site has, on average.", "With the same couplings, quantum spins S would have mean-field and Curie–Weiss temperatures (S + 1)/S times as large as these classical ones.", "An element's sites are numbered as they come in the structure.", "The remaining notes are on the crystal's structure and ground state.", "The crystal's relaxation began in space group P2_12_12 with 16 atoms in the primitive cell, and ended within 0.03 Å of the higher symmetry of space group Cmmm.", "A real form can lie above another if it is made at high pressure or temperature. DFT can also misrank two forms, as r²SCAN puts rutile above anatase, and hcp Co above bcc.", "r²SCAN can choose the wrong magnetic order, or give one to a crystal that really has none."], "caution": "The crystal's structure or ground state is in some doubt; see the notes after the results.", "values": {"neel_temperature_K": 152, "mean_field_temperature_K": 396, "curie_weiss_temperature_K": -359, "model_keeps_the_order": true, "magnon_bandwidth_meV": 315, "fastest_magnon_speed_km_per_s": 110, "slowest_magnon_speed_km_per_s": 20, "mean_spins_with_what_they_induce_μB": {"Cu": 0.7}, "chief_couplings": [{"pair": "Cu–Cu", "distance_Å": 2.7, "neighbours": 1, "spins": "parallel", "J_meV": 9.5}, {"pair": "Cu–Cu", "distance_Å": 3.14, "neighbours": 2, "spins": "opposed", "J_meV": -0.8}, {"pair": "Cu–Cu", "distance_Å": 3.9, "neighbours": 2, "spins": "opposed", "J_meV": -46.9}, {"pair": "Cu–Cu", "distance_Å": 4.14, "neighbours": 2, "spins": "opposed", "J_meV": -0.14}, {"pair": "Cu–Cu", "distance_Å": 5.41, "neighbours": 2, "spins": "parallel", "J_meV": -2.3}]}, "structure": {"cell": {"a": 5.408, "b": 11.029, "c": 3.143}, "sites": [["Ca", "4i", 0, 0.1357, 0], ["Cu", "4j", 0, 0.3775, 0.5], ["O", "4f", 0.25, 0.25, 0.5], ["O", "4h", 0.2461, 0, 0.5]], "relaxed_in": "r²SCAN", "starting_structure": "a calculated one from the Materials Project"}, "ground_state": {"method": "r²SCAN", "program": "dft", "energy_above_hull_meV_per_atom": 57, "magnetic_order": "antiferromagnetic"}, "notes_on_the_results": {"notes": ["In this calculation it is an insulator. The moment on O2 (0.19 μB) counts as induced, and not as a spin. Induced moments are by Hirshfeld's partitioning.", "All of one atom's couplings add up to: Cu +102 meV. In such a sum each counts as positive where it favours this order. The model fades them out between 7 and 14 Å, and each sum is of the faded ones, though the chief couplings are given whole. In the model, parallel spins lie 98 meV per spin above this order, with the structure held.", "In the model this order is stable against every small turn, so no spiral, canting or other order lies lower.", "The response is on a k-mesh of 72 points, with a smearing of 0.05 eV.", "On Cu, r²SCAN's magnons are probably too high, as Sr₂CuO₂Cl₂'s are by nearly half.", "The remaining notes are on the crystal's structure and ground state.", "Another structure of this formula, one from the Materials Project in space group P4/mmm, lies 49 meV per atom below the crystal.", "Without a U, the gap in r²SCAN of a compound with moments on an open d shell can be several times too narrow."]}, "run_times": {"this_property": ["r²SCAN single point (32 atoms, 48 k-points, spin-polarised, light settings): 14 s on 16 vCPUs (AMD EPYC).", "r²SCAN single point with exchange couplings (32 atoms, 72 k-points, spin-polarised): 8.5 min on 16 vCPUs (Intel Xeon).", "UppASD, classical Heisenberg Monte Carlo temperature scan with the model's ground state and spin waves (8 spins and 996 couplings per cell, supercells of some thousands of spins): 2.8 min on 2 vCPUs (AMD EPYC).", "Together these used 2.4 vCPU-hours."]}}